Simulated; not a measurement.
{"material": "amorphous SiO₂/largely crystalline HfO₂ with an oxide layer of 75% Zr and 25% Dy", "family": "dipole layers between amorphous silica and largely crystalline hafnia", "design": {"dopant": "Dy", "codopant": "Zr", "share": 75}, "added_cations_1e14_per_cm2": {"Dy": 1.81, "Zr": 5.44}, "method": "Learned potentials made this structure. NEP89 quenched the two films, and PET-MAD relaxed them, and then, with every mass set to 25 u, melted the middle of the stack at 5000 K, held it at 3200 K for 4.5 ps, cooled it to 1400 K in 9 ps and then to 100 K, and relaxed it. r²SCAN in our DFT code at 500 eV (PAW, Γ point, dipole correction) then relaxed it for up to 12 steps, towards 0.12 eV/Å. Atoms tagged 0 stayed where the potentials put them, and those tagged 2 moved as one body. The undoped stacks' and crystalline oxides' values were calculated beforehand in our DFT code, with the same PAW files. A threshold shift is the vacuum step of a blank, which is the same stack with a layer of HfO₂, less this stack's. The learned potential is poor for open 4f shells, so it melted Y in place of Dy, and only the DFT relaxation tells the two apart. There Dy is trivalent, with its 4f electrons held in the core, so their levels are left out of the gap.", "check_against_measurements": "This method missed its check: for six elements, differences between mean shifts were 0.32 V off, where 0.25 was allowed and predicting no change gives 0.44. That supports a large change's direction, and not its size. The other quantities are unchecked. Measured with Dy alone, in other stacks: about −0.25 V from a 1 nm cap, of which an unknown share reached the interface (Van Elshocht et al., Journal of Vacuum Science and Technology B 27, 209, 2009). No measured shift was compared for Zr.", "limits": "There is no silicon channel, gate metal or fixed charge, and the layer was put at the interface by hand. The potentials have no explicit long-range electrostatics. PET-MAD's energies favour large dipoles more than r²SCAN's do, so it probably exaggerates differences between layers. The slab's free faces can set its gap. The melt's height is fixed by an assumed volume for each oxide, which the added thickness mostly repeats.", "note": "This is one small glass. Its step scatters from glass to glass by 0.6 to 1.2 V, depending on the layer, so only the mean of many is a prediction. A state's shares are as our DFT code divides it among the atoms, and another division would give other shares.", "caution": "Some of these results are doubtful; see the notes after them.", "zero_of_the_shifts": "The blank only adds HfO₂ to HfO₂, which should shift nothing, yet its vacuum step lies 0.26 ± 0.05 V from that of the stack with no layer, for an unknown cause. So the zero of these shifts is unsure by about that much, and those from the blank were mostly more negative than the measured ones. This layer's mean shift is negative from the blank and positive from the stack with no layer, so the calculation doesn't show which way it moves a threshold.", "threshold_shift_of_all_cells_V": {"mean": -0.199, "standard_error": 0.063, "cells": 128, "mean_from_the_stack_with_no_layer": 0.065}, "r2SCAN": {"vacuum_step_hafnia_less_silica_eV": -1.409, "slab_gap_eV": 3.897, "highest_filled_state_shares": {"O": 0.95, "Si": 0.01, "Hf": 0.01, "Zr": 0.02, "Dy": 0.01}, "lowest_empty_state_shares": {"O": 0.4, "Si": 0.01, "Hf": 0.59, "Zr": 0.0, "Dy": 0.0}, "threshold_shift_V": 0.071, "largest_force_left_eV_per_angstrom": 0.472, "dopants": {"Dy": {"effective_coordination_number": 6.38, "oxygen_bond_angstrom": 2.33, "share_of_its_oxygens_on_Si": 0.5, "share_of_its_oxygens_on_Hf": 0.5}, "Zr": {"effective_coordination_number": 4.92, "oxygen_bond_angstrom": 2.053, "share_of_its_oxygens_on_Si": 0.36, "share_of_its_oxygens_on_Hf": 0.46}}, "Si_O_Si_bridges": 40, "oxygens_on_one_Si": 15, "O_O_bonds": 0}, "structure_from_the_learned_potentials": {"cell_angstrom": [10.5, 10.5, 30.0], "elements": "O Si O O O O Si O O O Si O O O Si O O Si O Si O Si O O O Si O Si Si O Si Si O O O O Si O O O O O Si O O O O O Si Si Si Si O O O O O O O O Si O O Si Si Si O O Si O Si O Hf O O O Hf Hf Hf O O O Hf Hf O O O Hf Hf O O Hf O O O O Hf O O Hf Hf Hf O O O O O O Hf O Hf O O O O O Hf O Hf Hf O Hf O Hf O O O O O O Hf O Hf O O O O O Hf Hf O O O O Zr O O O O O O O Dy O Zr Zr Zr O Zr O Dy O O O O Zr O", "tags": "10101111011001011011101010001011110111000010000100101010010000010110110022222221112212211212111112211222112221112121212121212121221122121211121111111111111111111111111", "positions_angstrom": [[5.875, 7.802, 15.325], [9.276, 6.598, 9.085], [1.38, 6.428, 17.472], [2.996, 5.014, 5.368], [9.058, 2.738, 10.444], [5.996, 9.975, 16.872], [8.813, 7.561, 14.815], [6.398, 3.915, 15.573], [1.563, 6.036, 7.099], [8.42, 6.204, 10.433], [0.429, 6.068, 16.207], [9.256, 2.443, 7.652], [2.486, 1.594, 9.092], [8.086, 1.612, 15.781], [8.118, 1.306, 7.542], [8.213, 0.442, 11.485], [2.436, 6.188, 11.848], [5.619, 5.34, 8.639], [3.351, 0.837, 11.367], [2.52, 2.003, 10.624], [2.373, 3.936, 13.194], [3.418, 9.474, 7.622], [2.905, 3.62, 10.769], [8.483, 7.932, 8.567], [3.75, 3.041, 15.047], [4.455, 5.193, 6.071], [5.246, 6.572, 5.708], [1.819, 4.564, 6.435], [3.919, 3.952, 13.727], [4.248, 5.209, 7.729], [4.03, 9.956, 10.775], [0.088, 3.174, 10.452], [0.458, 4.502, 11.355], [6.992, 4.922, 12.358], [0.328, 7.123, 9.031], [2.267, 8.125, 13.901], [6.691, 8.545, 16.492], [7.44, 2.622, 13.455], [0.644, 3.569, 8.94], [4.739, 2.2, 7.785], [10.146, 8.079, 6.657], [4.772, 8.794, 7.046], [6.528, 3.353, 12.379], [6.522, 4.073, 8.12], [7.016, 1.912, 6.508], [3.622, 9.763, 9.225], [6.17, 6.789, 8.167], [5.552, 9.938, 11.18], [5.922, 2.996, 7.029], [5.887, 7.631, 6.793], [7.804, 1.663, 10.472], [8.675, 8.676, 7.141], [9.624, 5.559, 17.063], [8.685, 10.321, 7.19], [0.96, 1.963, 11.1], [0.257, 4.085, 6.332], [2.465, 3.141, 6.957], [4.955, 3.202, 12.768], [2.119, 8.528, 7.475], [7.323, 1.287, 8.956], [10.026, 3.853, 7.786], [3.101, 0.407, 6.889], [5.366, 3.873, 5.769], [2.694, 7.614, 12.504], [0.922, 7.451, 7.538], [6.94, 6.077, 11.186], [5.734, 5.434, 10.232], [9.201, 5.213, 8.186], [2.018, 4.596, 11.76], [3.295, 8.637, 11.488], [3.167, 1.871, 7.637], [7.318, 8.254, 6.303], [9.71, 2.488, 23.102], [8.355, 9.492, 24.563], [3.104, 5.987, 24.573], [8.354, 5.987, 24.564], [9.723, 5.986, 23.096], [7.053, 4.235, 24.202], [9.722, 9.489, 23.094], [9.42, 2.412, 20.9], [6.855, 10.477, 13.919], [9.481, 9.569, 20.982], [1.808, 7.737, 24.203], [7.06, 7.738, 24.194], [6.454, 4.196, 19.053], [8.296, 0.752, 22.612], [5.905, 2.49, 24.631], [10.411, 2.474, 18.892], [0.073, 5.776, 18.976], [3.046, 4.23, 22.622], [4.271, 5.99, 20.947], [1.8, 0.74, 24.21], [1.986, 0.837, 15.151], [4.239, 9.491, 21.019], [9.469, 5.926, 20.944], [0.865, 4.852, 15.262], [8.367, 7.768, 20.516], [0.652, 2.488, 24.632], [5.575, 4.235, 22.818], [5.43, 2.433, 19.399], [5.498, 6.096, 18.917], [4.47, 5.988, 23.1], [0.327, 4.235, 22.82], [5.915, 5.993, 24.622], [6.579, 2.583, 10.971], [3.861, 2.515, 20.859], [3.059, 7.74, 22.618], [5.574, 0.742, 22.818], [4.458, 2.489, 23.109], [1.289, 1.099, 19.457], [2.881, 0.551, 20.498], [4.293, 7.811, 18.987], [5.916, 9.486, 24.624], [8.244, 8.546, 16.01], [5.585, 7.739, 22.806], [9.771, 7.754, 19.054], [7.053, 0.74, 24.201], [6.854, 2.513, 20.907], [4.47, 9.489, 23.102], [4.134, 3.905, 16.892], [3.096, 2.491, 24.591], [3.058, 7.744, 20.533], [8.297, 4.229, 22.614], [7.927, 4.273, 20.504], [0.663, 5.991, 24.627], [1.776, 9.249, 20.198], [3.104, 9.491, 24.574], [4.387, 5.472, 13.982], [0.326, 0.742, 22.819], [3.045, 0.751, 22.623], [6.038, 5.83, 15.074], [6.652, 0.874, 19.081], [1.802, 4.235, 24.209], [8.347, 2.49, 24.582], [4.142, 0.603, 19.02], [0.337, 7.738, 22.809], [8.531, 8.184, 13.366], [8.31, 7.74, 22.609], [8.087, 0.754, 20.512], [2.812, 4.469, 20.503], [9.171, 4.156, 18.99], [0.662, 9.485, 24.625], [7.012, 6.264, 20.292], [4.01, 4.439, 18.923], [5.567, 9.593, 18.944], [5.174, 2.35, 17.378], [6.451, 7.447, 11.812], [10.348, 2.654, 16.922], [9.304, 0.67, 18.863], [5.095, 5.751, 16.921], [1.74, 6.264, 20.26], [8.087, 6.066, 14.907], [8.751, 3.823, 15.723], [1.136, 3.958, 19.602], [0.192, 9.666, 18.944], [1.201, 9.571, 15.178], [8.818, 1.114, 14.004], [10.086, 2.638, 14.288], [1.359, 2.767, 15.492], [10.425, 7.36, 15.242], [6.028, 1.487, 15.482], [0.859, 9.513, 17.138], [6.614, 7.801, 17.99], [10.146, 10.138, 14.245], [2.324, 3.29, 17.167], [7.129, 9.326, 12.347], [7.006, 9.282, 20.361]]}, "structure_after_r2SCAN": {"cell_angstrom": [10.5, 10.5, 30.0], "elements": "O Si O O O O Si O O O Si O O O Si O O Si O Si O Si O O O Si O Si Si O Si Si O O O O Si O O O O O Si O O O O O Si Si Si Si O O O O O O O O Si O O Si Si Si O O Si O Si O Hf O O O Hf Hf Hf O O O Hf Hf O O O Hf Hf O O Hf O O O O Hf O O Hf Hf Hf O O O O O O Hf O Hf O O O O O Hf O Hf Hf O Hf O Hf O O O O O O Hf O Hf O O O O O Hf Hf O O O O Zr O O O O O O O Dy O Zr Zr Zr O Zr O Dy O O O O Zr O", "tags": "10101111011001011011101010001011110111000010000100101010010000010110110022222221112212211212111112211222112221112121212121212121221122121211121111111111111111111111111", "positions_angstrom": [[5.929, 7.943, 15.269], [9.276, 6.598, 9.085], [1.406, 6.511, 17.324], [2.996, 5.014, 5.368], [9.042, 2.771, 10.428], [6.025, 10.092, 16.83], [8.9, 7.762, 14.726], [6.577, 4.154, 15.566], [1.563, 6.036, 7.099], [8.431, 6.241, 10.445], [0.37, 6.21, 16.116], [9.256, 2.443, 7.652], [2.486, 1.594, 9.092], [8.193, 1.744, 15.763], [8.118, 1.306, 7.542], [8.199, 0.469, 11.471], [2.43, 6.097, 12.028], [5.619, 5.34, 8.639], [3.283, 0.756, 11.391], [2.472, 1.932, 10.643], [2.406, 3.827, 13.361], [3.418, 9.474, 7.622], [2.835, 3.537, 10.881], [8.483, 7.932, 8.567], [4.242, 2.781, 14.926], [4.455, 5.193, 6.071], [5.246, 6.572, 5.708], [1.819, 4.564, 6.435], [4.021, 3.838, 13.768], [4.248, 5.209, 7.729], [3.975, 9.886, 10.788], [0.086, 3.159, 10.456], [0.455, 4.418, 11.456], [7.092, 4.896, 12.356], [0.328, 7.123, 9.031], [2.318, 8.217, 13.902], [6.749, 8.68, 16.445], [7.244, 2.549, 13.474], [0.644, 3.569, 8.94], [4.739, 2.2, 7.785], [10.146, 8.079, 6.657], [4.772, 8.794, 7.046], [6.5, 3.364, 12.338], [6.522, 4.073, 8.12], [7.016, 1.912, 6.508], [3.622, 9.763, 9.225], [6.17, 6.789, 8.167], [5.49, 9.86, 11.219], [5.922, 2.996, 7.029], [5.887, 7.631, 6.793], [7.806, 1.684, 10.46], [8.675, 8.676, 7.141], [9.582, 5.782, 17.046], [8.685, 10.321, 7.19], [0.896, 1.879, 11.053], [0.257, 4.085, 6.332], [2.465, 3.141, 6.957], [4.899, 3.473, 12.516], [2.119, 8.528, 7.475], [7.323, 1.287, 8.956], [10.026, 3.853, 7.786], [3.101, 0.407, 6.889], [5.366, 3.873, 5.769], [2.652, 7.594, 12.528], [0.922, 7.451, 7.538], [6.969, 6.078, 11.217], [5.77, 5.466, 10.235], [9.201, 5.213, 8.186], [2.001, 4.504, 11.916], [3.208, 8.537, 11.411], [3.167, 1.871, 7.637], [7.318, 8.254, 6.303], [9.815, 2.638, 23.04], [8.46, 9.642, 24.5], [3.21, 6.138, 24.51], [8.46, 6.137, 24.502], [9.828, 6.137, 23.033], [7.158, 4.385, 24.139], [9.828, 9.639, 23.031], [9.546, 2.559, 20.858], [6.905, 10.463, 13.942], [9.598, 9.719, 20.927], [1.913, 7.887, 24.14], [7.165, 7.888, 24.131], [6.569, 4.356, 19.012], [8.402, 0.902, 22.55], [6.01, 2.64, 24.568], [10.487, 2.612, 18.882], [0.178, 5.923, 18.88], [3.152, 4.38, 22.559], [4.383, 6.12, 20.866], [1.905, 0.89, 24.147], [2.026, 0.997, 15.125], [4.369, 9.64, 20.944], [9.581, 6.075, 20.891], [0.508, 4.967, 15.11], [8.483, 7.911, 20.455], [0.758, 2.638, 24.57], [5.681, 4.386, 22.755], [5.535, 2.595, 19.306], [5.621, 6.242, 18.845], [4.576, 6.138, 23.038], [0.432, 4.385, 22.757], [6.02, 6.143, 24.56], [6.574, 2.597, 10.93], [3.975, 2.676, 20.782], [3.164, 7.89, 22.556], [5.68, 0.892, 22.755], [4.563, 2.639, 23.047], [1.394, 1.249, 19.41], [2.996, 0.704, 20.431], [4.39, 7.949, 18.923], [6.021, 9.636, 24.561], [8.288, 8.713, 15.926], [5.69, 7.89, 22.744], [9.909, 7.906, 19.021], [7.158, 0.891, 24.139], [6.974, 2.658, 20.83], [4.575, 9.64, 23.039], [4.42, 4.12, 16.649], [3.201, 2.641, 24.528], [3.164, 7.879, 20.468], [8.402, 4.379, 22.551], [8.033, 4.436, 20.451], [0.768, 6.142, 24.564], [1.899, 9.403, 20.17], [3.209, 9.641, 24.512], [4.366, 5.313, 14.32], [0.432, 0.892, 22.756], [3.15, 0.902, 22.561], [6.18, 5.996, 14.936], [6.736, 1.002, 19.028], [1.907, 4.385, 24.146], [8.452, 2.64, 24.519], [4.227, 0.749, 18.944], [0.442, 7.889, 22.747], [8.671, 8.359, 13.255], [8.415, 7.89, 22.546], [8.171, 0.895, 20.455], [2.961, 4.609, 20.367], [9.286, 4.297, 18.947], [0.768, 9.635, 24.563], [7.128, 6.422, 20.235], [4.118, 4.558, 18.752], [5.658, 9.729, 18.934], [5.305, 2.509, 17.324], [6.471, 7.385, 11.98], [10.505, 2.813, 16.899], [9.392, 0.816, 18.817], [5.351, 5.947, 16.86], [1.868, 6.4, 20.144], [8.19, 6.268, 14.78], [8.85, 4.004, 15.666], [1.308, 4.084, 19.418], [0.301, 9.822, 18.942], [1.28, 9.703, 15.186], [8.844, 1.186, 14.012], [10.078, 2.734, 14.147], [1.323, 2.9, 15.357], [10.478, 7.564, 15.2], [6.095, 1.511, 15.484], [0.976, 9.65, 17.14], [6.738, 7.979, 17.962], [10.194, 10.247, 14.291], [2.532, 3.874, 16.534], [7.128, 9.367, 12.361], [7.124, 9.435, 20.33]]}, "notes_on_the_results": {"known_limit": "Where our DFT code holds a lanthanide's 4f shell in the core, it uses pslibrary's PAW files with an added f projector. That projector was set by agreement with VASP, so a repeat in VASP isn't wholly independent. "}, "run_times": ["melt and quench of 2 cells with the learned potential PET-MAD, 64 runs (167 atoms): 2,020 to 5,222 s each on 4 vCPUs (AMD EPYC, Intel Xeon).", "r²SCAN relaxation in our DFT code, 128 runs (167 atoms): 122 to 805 s each on 16 vCPUs (AMD EPYC, Intel Xeon).", "HSE06 single point in our DFT code, 4 runs (167 atoms): 458 to 646 s each on 16 vCPUs (AMD EPYC)."]}